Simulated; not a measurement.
{"formula": "TiCu4", "space_group": "Pnma", "property": "pair of antisites", "of": {"defect": "Cu and Ti on each other's sites", "charge": 0}, "method": {"name": "r²SCAN supercell, relaxed in a fixed cell", "program": "dft", "known_error": "It wasn't checked against measurement; in our tests larger cells changed it by up to 0.52 eV, and may change it by more where the two atoms aren't neighbours or leave their sites."}, "notes": ["Two nearby atoms of unlike elements, from among Cu and Ti, were exchanged in a supercell of 100 atoms that repeats every 9.7 Å, and all atoms were relaxed in the fixed cell.", "An element's sites are numbered in the order in which the structure lists them."], "structure": {"cell": {"a": 4.481, "b": 4.296, "c": 12.812}, "sites": [["Ti", "4c", 0.1516, 0.25, 0.0969], ["Cu", "4c", 0.1516, 0.25, 0.2996], ["Cu", "4c", 0.1591, 0.25, 0.503], ["Cu", "4c", 0.1748, 0.25, 0.7021], ["Cu", "4c", 0.1812, 0.25, 0.8951]], "relaxed_in": "r²SCAN", "starting_structure": "a calculated one from the Materials Project"}, "values": {"energy_to_exchange_two_nearby_atoms_eV": 0.93}, "ground_state": {"method": "r²SCAN", "program": "dft", "energy_above_hull_meV_per_atom": 0, "magnetic_order": "none"}, "notes_on_the_results": {"notes": ["The cheapest pair is Cu3–Ti (2.65 Å), whose exchange takes 0.93 eV.", "The mean distance to the atoms that were nearest to each site goes from 2.58 to 2.62 Å with Ti on Cu3's site (11 Cu and 1 Ti, which end at 2.53 to 2.75 Å) and from 2.61 to 2.58 Å with Cu on Ti's site (11 Cu and 1 Ti, which end at 2.51 to 2.68 Å).", "The exchanged atoms' moments: Ti +0.4 μB, against +0.0 on its own site. Each is counted in a sphere whose size follows the atom's shortest bond, so part of a change can come from that. It has a moment of 0.96 μB.", "A learned potential (PET-OMat) gave DFT its first guesses, and found no other low minimum by pushing the atoms around this pair, leaving aside any in which it goes back. Also relaxed: Cu4–Ti (2.62 Å), 0.43 eV higher; Cu4–Ti (2.59 Å), 0.48 eV higher; Cu1–Ti (2.60 Å), 0.73 eV higher; Cu2–Ti (2.60 Å), 0.97 eV higher; Cu2–Ti (2.55 Å), 0.97 eV higher. That comparison is only on the relaxation's coarser k-points."]}, "run_times": {"this_property": ["The learned potential PET-OMat, relaxations of a supercell with an antisite pair (100 atoms, 6 defect positions): 50 s on 16 vCPUs (AMD EPYC).", "r²SCAN relaxation in a fixed cell, 13 runs (100 atoms, 18 k-points): from 1.8 min (4 steps) to 16 min (spin-polarised, 5 steps) on 16 vCPUs, summing to 78 min.", "r²SCAN single point, 12 runs: from 91 s (20 atoms, 600 k-points) to 12 min (100 atoms, 18 k-points, spin-polarised) on 16 vCPUs, summing to 56 min.", "r²SCAN single point (20 atoms, 90 k-points): 58 s on 4 vCPUs (Intel Xeon).", "r²SCAN single point (100 atoms, 120 k-points, spin-polarised): 37 min on 32 vCPUs (Intel Xeon).", "Together these used 56 vCPU-hours.", "Its runs, timed or not, include those on the perfect crystal."]}}